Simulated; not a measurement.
{"formula": "AlNbBr8", "space_group": "Cmcm", "property": "refractive index and optical absorption", "method": {"name": "r²SCAN+rVV10 by independent particles, moved to HSE06's gap, without excitons, local fields, phonons or spin–orbit coupling", "program": "dft", "known_error": "In our tests on three crystals of molecules or rare-gas atoms the refractive index was 6 to 9% too high, partly because their relaxed cells are denser than the measured ones."}, "notes": ["The onsets rest on HSE06's gap, which is too narrow in such crystals, and leave out excitons, which lower a real edge and so take back much of that error, or reverse it. In our two tests, that gap lay 0.3 and 0.4 eV above the measured edge of absorption."], "caution": "The crystal's structure or ground state is in some doubt; see the notes after the results.", "structure": {"cell": {"a": 8.193, "b": 17.986, "c": 8.574}, "sites": [["Al", "4c", 0, 0.1859, 0.25], ["Nb", "4c", 0, 0.3922, 0.25], ["Br", "8f", 0, 0.1166, 0.0294], ["Br", "8f", 0, 0.3695, 0.5336], ["Br", "8g", 0.2203, 0.2709, 0.25], ["Br", "8g", 0.226, 0.4765, 0.25]], "relaxed_in": "r²SCAN+rVV10", "starting_structure": "a calculated one from the Materials Project"}, "values": {"refractive_index_at_long_wavelengths": 2.11, "electronic_permittivity": 4.46, "refractive_index_at_589_nm": 2.31, "refractive_index_at_589_nm_by_polarisation": {"along a": 2.3, "along b": 2.19, "along c": 2.42}, "birefringence_at_long_wavelengths": 0.142, "birefringence_at_589_nm": 0.236, "abbe_number": null, "onset_of_direct_absorption_at_1_per_μm_eV": 2.64, "onset_above_band_gap_eV": 0.21, "onset_of_direct_absorption_at_10_per_μm_eV": 2.93, "direct_absorption_at_589_nm_per_μm": 0, "efficiency_of_an_ideal_solar_cell_0.5_μm_thick_by_direct_absorption_percent": 10.0}, "ground_state": {"method": "r²SCAN+rVV10", "program": "dft", "energy_above_hull_meV_per_atom": 2, "magnetic_order": "none"}, "notes_on_the_results": {"notes": ["Every transition is moved up by 0.71 eV, which makes the least direct gap 2.47 eV, as in HSE06. The band gap in HSE06 is 2.43 eV, and without phonons nothing is absorbed between the two.", "The transition across r²SCAN+rVV10's least direct gap, at Γ, is weak: its Kane energy 2|p|²/m is 0.03 eV, as a mean over polarisations (0.00 along a, 0.00 along b and 0.10 along c). The first transition at that point whose mean Kane energy is 1 eV or more lies 2.65 eV higher.", "The polarisations' onsets lie close together: their spread, from where one reaches 1 per μm to where all do, is 0.07 eV.", "Up to 9 eV, the mean ε₂, smoothed by 0.1 eV, has peaks of 5.7 at 3.3 eV, 2.8 at 6.4 eV and 3.1 at 8.7 eV.", "The mean index rises by 0.2795 from 656 to 486 nm, for an Abbe number of 4.7, which doesn't count, since the crystal absorbs at or near those wavelengths.", "Sunlight (AM1.5G) offers 7.1 mA/cm² above the band gap of 2.43 eV, of which a film 500 nm thick on a mirror, with no reflection at its front, absorbs 5.1. With only the radiative loss of a perfect absorber with that gap, a film's efficiency would be 10.0%.", "The remaining notes are on the crystal's structure and ground state.", "In our tests on crystals of molecules, so narrow a gap in r²SCAN+rVV10 was typically 25 to 40% narrower than HSE06's."]}, "run_times": {"this_property": ["HSE06 single point with band energies (20 atoms, 3×3×3 k-mesh, bands at 6 k-points): 81 s on 32 vCPUs (Intel Xeon).", "r²SCAN+rVV10 single point with independent-particle optics (20 atoms, 36 k-points, 192 bands, k·p interpolation between the k-points): 2.1 min on 4 vCPUs (AMD EPYC).", "r²SCAN+rVV10 single point with independent-particle optics (20 atoms, 36 k-points, 1 k-point for the optics, 49 empty bands): 61 s on 4 vCPUs (AMD EPYC).", "Together these used 56 vCPU-minutes."]}}